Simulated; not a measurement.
{"formula": "Ba2Sr3Ca7", "space_group": "P2/m", "property": "plasma frequency and Fermi velocity", "method": {"name": "r²SCAN", "program": "The DFT code and BoltzTraP2 26.3.1", "known_error": "In our tests on 28 metals, its plasma frequencies missed the measured ones by 13% in the median and were mostly too high, most of all in the magnets Fe and FeSn, at 1.7 and 2.6 times the measured."}, "notes": ["BoltzTraP2 interpolated the bands from 713 irreducible k-points. The sums over the Fermi surface are at 300 K, without spin–orbit coupling. The plasma frequency is Drude's, unscreened. All electrons are taken to have one mean free path λ, which isn't calculated. Correlations that make electrons heavier are left out.", "These are the figures of the magnetic order that is given, and can change much with that order."], "caution": "The crystal's structure or ground state is in some doubt; see the notes after the results.", "structure": {"cell": {"a": 6.63, "b": 4.121, "c": 22.56, "beta": 93.56}, "sites": [["Ba", "2m", 0.2085, 0, 0.2877], ["Sr", "1a", 0, 0, 0], ["Sr", "2n", 0.2721, 0.5, 0.6201], ["Ca", "1e", 0.5, 0.5, 0], ["Ca", "2m", 0.2418, 0, 0.4581], ["Ca", "2m", 0.3213, 0, 0.836], ["Ca", "2n", 0.1776, 0.5, 0.1369]], "relaxed_in": "r²SCAN", "starting_structure": "a calculated one from the Alexandria database"}, "values": {"plasma_frequency_eV": 1.49, "rms_fermi_velocity_1e5_m_per_s": 2.28, "resistivity_times_mean_free_path_1e-16_ohm_m2": 57.3, "lowest_plasma_frequency_eV": 1.15, "highest_plasma_frequency_eV": 1.66, "resistivity_times_mean_free_path_along_best_axis_1e-16_ohm_m2": 45.8, "resistivity_times_mean_free_path_along_worst_axis_1e-16_ohm_m2": 87.7}, "ground_state": {"method": "r²SCAN", "program": "dft", "energy_above_hull_meV_per_atom": 88, "magnetic_order": "ferromagnetic", "kind_of_order_is_decided_in_this_method": false}, "notes_on_the_results": {"notes": ["The plasma frequency is 1.66 eV at 2° from c, 1.62 along b and 1.15 at 2° from the normal to the bc plane, with a root mean square of 1.49.", "The resistivity times λ is 45.8 × 10⁻¹⁶ Ω m² along b, 52.2 at 2° from the normal to the ab plane and 87.7 at 2° from a, with a harmonic mean of 57.3.", "The mean plasma frequency is 1.07 eV for the majority spin and 1.04 eV for the minority spin, which add in squares. In these sums the two spins have 0.48 and 0.36 states per eV and atom, with root-mean-square velocities of 2.17 and 2.42 × 10⁵ m/s. With one relaxation time, the current's spin polarisation is 3%, in favour of the majority spin.", "The remaining notes are on the crystal's structure and ground state.", "The magnetic order is undecided, since no order with opposed spins was tried. DFT often gives a metal weak moments that the real one lacks, so this one's may not be real."]}, "run_times": {"this_property": ["r²SCAN single point with band energies, 7 runs (12 atoms, 144 k-points, spin-polarised): from 79 s (bands at 99 k-points) to 3.3 min (bands at 320 k-points) on 16 vCPUs, summing to 15 min.", "BoltzTraP2, band interpolation and Boltzmann transport, 4 runs (12 atoms, 25 bands): from 3 s (42 irreducible k-points) to 7 s (713 irreducible k-points) on 4 vCPUs (AMD EPYC), summing to 17 s.", "Together these used 4.0 vCPU-hours."]}}